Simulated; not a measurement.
{"formula": "Li2Sc2HfS6", "space_group": "C2/m", "property": "refractive index and optical absorption", "method": {"name": "r²SCAN by independent particles, moved to HSE06's gap, without excitons, local fields, phonons or spin–orbit coupling", "program": "dft", "known_error": "In our tests on 54 crystals with direct gaps over 1.2 eV, it missed the refractive index measured below the gap by 3% on average, while Abbe numbers were about a quarter too high, and absorption near the edge was often only half the measured."}, "notes": ["The onsets share the error of HSE06's gap. In our tests on 150 semiconductors to which it gave 1 to 4 eV, HSE06 missed the measured gap by 0.3 eV on average, and was up to about 1 eV too narrow in ionic ones.", "Coordinates of k are in the reciprocal axes of the conventional cell.", "The remaining notes are on the crystal's structure and ground state.", "The gap in r²SCAN is typically 20 to 30% too narrow, by our tests."], "caution": "Some of these results are doubtful; see the notes after them.", "structure": {"cell": {"a": 6.391, "b": 11.019, "c": 6.48, "beta": 109.06}, "sites": [["Li", "4g", 0, 0.167, 0], ["Sc", "4h", 0, 0.3339, 0.5], ["Hf", "2c", 0, 0, 0.5], ["S", "4i", 0.248, 0, 0.2642], ["S", "8j", 0.2407, 0.166, 0.7356]], "relaxed_in": "r²SCAN", "starting_structure": "a calculated one from the Alexandria database"}, "values": {"refractive_index_at_long_wavelengths": 2.51, "electronic_permittivity": 6.29, "refractive_index_at_589_nm": 2.7, "refractive_index_at_589_nm_by_polarisation": {"perpendicular to the ab plane": 2.5, "along a": 2.79, "along b": 2.8}, "birefringence_at_long_wavelengths": 0.221, "birefringence_at_589_nm": 0.304, "abbe_number": null, "onset_of_direct_absorption_at_1_per_μm_eV": 3.3, "onset_above_band_gap_eV": 0.96, "onset_of_direct_absorption_at_10_per_μm_eV": 3.41, "direct_absorption_at_589_nm_per_μm": 0, "efficiency_of_an_ideal_solar_cell_0.5_μm_thick_by_direct_absorption_percent": 1.7}, "ground_state": {"method": "r²SCAN", "program": "dft", "energy_above_hull_meV_per_atom": 8, "magnetic_order": "none"}, "notes_on_the_results": {"notes": ["Every transition is moved up by 0.64 eV, which makes the least direct gap 2.92 eV, as in HSE06. The band gap in HSE06 is 2.34 eV, and without phonons nothing is absorbed between the two.", "The transition across r²SCAN's least direct gap, at a point near k = (0.01, 0.81, 0), is forbidden or nearly so: its Kane energy 2|p|²/m is under 0.01 eV. The first transition at that point whose mean Kane energy is 1 eV or more lies 0.87 eV higher.", "Direct absorption that is under 1 per μm, but can still matter in a thick piece, begins at the least direct gap of 2.92 eV.", "Some polarisation reaches 1 per μm at 3.29 eV, and at 3.37 eV all of them do, a spread of 0.08 eV. The first polarisation lies perpendicular to the bc plane and the last perpendicular to the ab plane, 75° apart.", "Up to 10 eV, the mean ε₂, smoothed by 0.1 eV, has peaks of 13 at 3.9 eV and 9.1 at 6.0 eV.", "The mean index rises by 0.1766 from 656 to 486 nm, for an Abbe number of 9.6, which doesn't count, since with phonons the crystal would absorb some of that light across its indirect gap.", "Sunlight (AM1.5G) offers 8.3 mA/cm² above the band gap of 2.34 eV, of which a film 500 nm thick on a mirror, with no reflection at its front, absorbs 0.9 by direct transitions. With only the radiative loss of a perfect absorber with that gap, a film's efficiency would be 1.7%. With so indirect a gap a real film also absorbs with a phonon's help, as silicon does, and could be far more efficient."]}, "run_times": {"this_property": ["HSE06 single point with band energies (11 atoms, 36 k-points, bands at 5 k-points): 23 s on 16 vCPUs (Intel Xeon).", "r²SCAN single point with independent-particle optics (11 atoms, 84 k-points, 103 bands, k·p interpolation between the k-points): 47 s on 4 vCPUs (AMD EPYC).", "r²SCAN single point with independent-particle optics (11 atoms, 84 k-points, 1 k-point for the optics, 33 empty bands): 14 s on 4 vCPUs (AMD EPYC).", "Together these used 10 vCPU-minutes."]}}